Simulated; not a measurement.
{"formula": "Ba3Lu4O9", "space_group": "R32", "property": "vacancy", "of": {"defect": "Ba vacancy", "charge": 0}, "method": {"name": "r²SCAN supercell, relaxed in a fixed cell", "program": "dft", "known_error": "In 25 pure metals the vacancy's energy was 0.3 eV from the measured one on average and up to 1.1 eV off, and five vacancies other than O's in compounds with a gap were 0.2 to 1.1 eV too low; no alloy or metallic compound was checked, and of magnetic compounds only two oxides, whose O vacancies were 0.3 and 0.9 eV too high."}, "notes": ["Only the neutral defect was calculated, though in a crystal with a gap a charged one may cost less.", "An element's sites are numbered in the order in which the structure lists them.", "The remaining notes are on the crystal's structure and ground state.", "The gap in r²SCAN is typically 20 to 30% too narrow, by our tests."], "values": {"formation_energy_with_its_atom_put_in_its_element_eV": null, "element_as": null, "change_of_net_moment_muB": null}, "structure": {"cell": {"a": 5.999, "c": 24.889}, "sites": [["Ba", "3a", 0, 0, 0], ["Ba", "6c", 0, 0, 0.4183], ["Lu", "6c", 0, 0, 0.157], ["Lu", "6c", 0, 0, 0.2819], ["O", "9d", 0.5498, 0, 0], ["O", "18f", 0.0121, 0.4611, 0.4436]], "relaxed_in": "r²SCAN", "starting_structure": "a calculated one from the Open Quantum Materials Database"}, "ground_state": {"method": "r²SCAN", "program": "dft", "energy_above_hull_meV_per_atom": 8, "magnetic_order": "none"}, "notes_on_the_results": {"notes": ["Its energy isn't settled. Of the 31 atoms over 5.1 Å away, it moves 3 by more than the 0.5 Å that is allowed. The largest such move is O's 0.52 Å, so the supercell may be too small for it, or the crystal unstable. The crystal itself has a lower form, into which the defect lets it relax. With the atom put back, the supercell of 64 atoms relaxes to 8 meV per atom under the crystal, or 0.54 eV in all. There O has moved furthest, by 0.64 Å, and to within 0.1 Å the space group is R3. In a supercell of 64 atoms that repeats every 10.8 Å, the calculation gave 7.86 eV for the vacancy on Ba2, against bcc Ba (space group Im-3m). That is after 0.02 eV was taken off, by an estimate, for electrons or holes that crowd the bands. The vacancy is set against the supercell relaxed without it, which lies 0.54 eV under the undistorted crystal. The cell's net moment changed by 1.72 μB. A lone vacancy's energy in this crystal may be very different, so nothing here counts as a value. A learned potential (PET-OMat) gave DFT its first guess. Eight further starting structures for DFT had a new bond between two of the vacancy's anions. Those gave no clearly lower form.", "The remaining notes are on the crystal's structure and ground state.", "The crystal lies 8 meV per atom above another structure of this formula, one from the Materials Project in space group R3."]}, "run_times": {"this_property": ["The learned potential PET-OMat, relaxations of a supercell with a vacancy (63 atoms, 2 defect positions): 92 s on 16 vCPUs (AMD EPYC).", "r²SCAN relaxation in a fixed cell, 17 runs (9 k-points): from 35 s (63 atoms, 7 steps) to 2.2 min (63 atoms, 14 steps) on 16 vCPUs (AMD EPYC), summing to 21 min.", "r²SCAN single point, 36 runs: from 31 s to 1.9 min (both of those: 63 atoms, 9 k-points, spin-polarised) on 16 vCPUs (AMD EPYC), summing to 39 min.", "r²SCAN single point, 2 runs (16 atoms): 13 s (36 k-points) and 20 s (108 k-points) on 4 vCPUs (AMD EPYC).", "Together these used 16 vCPU-hours.", "Its runs, timed or not, include those on the perfect crystal, but not any shared ones behind its element's energy."]}}